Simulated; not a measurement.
{"formula": "C12H17ClFNO", "space_group": "P2_1", "property": "refractive index and optical absorption", "method": {"name": "r²SCAN+rVV10 by independent particles, moved to HSE06's gap, without excitons, local fields, phonons or spin–orbit coupling", "program": "dft", "known_error": "In our tests on three crystals of molecules or rare-gas atoms the refractive index was 6 to 9% too high, partly because their relaxed cells are denser than the measured ones."}, "notes": ["Local fields, which are strong in a molecule or a molecular ion, would lower the index most along its bonds, and can halve the birefringence, though they hardly changed a carbonate's.", "The onsets rest on HSE06's gap, which is too narrow in such crystals, and leave out excitons, which lower a real edge and so take back much of that error, or reverse it. In our two tests, that gap lay 0.3 and 0.4 eV above the measured edge of absorption.", "Coordinates of k are in the reciprocal axes of the conventional cell.", "The remaining notes are on the crystal's structure and ground state.", "In a crystal of molecules, the gap in r²SCAN+rVV10 was typically 35 to 45% narrower than by G₀W₀ in our tests."], "values": {"refractive_index_at_long_wavelengths": 1.68, "electronic_permittivity": 2.81, "refractive_index_at_589_nm": 1.7, "refractive_index_at_589_nm_by_polarisation": {"at 46° from c": 1.61, "along b": 1.73, "at 40° from a": 1.77}, "birefringence_at_long_wavelengths": 0.144, "birefringence_at_589_nm": 0.16, "abbe_number": 36, "onset_of_direct_absorption_at_1_per_μm_eV": 5.21, "onset_above_band_gap_eV": 0.01, "onset_of_direct_absorption_at_10_per_μm_eV": 5.21, "direct_absorption_at_589_nm_per_μm": 0, "efficiency_of_an_ideal_solar_cell_0.5_μm_thick_by_direct_absorption_percent": 0.0}, "structure": {"cell": {"a": 7.678, "b": 5.866, "c": 12.879, "beta": 96.36}, "sites": [["C", "2a", 0.037, 0, 0.1652], ["C", "2a", 0.0503, 0.443, 0.6508], ["C", "2a", 0.0926, 0.8566, 0.089], ["C", "2a", 0.1006, 0.4153, 0.7691], ["C", "2a", 0.1139, 0.2153, 0.1792], ["C", "2a", 0.1269, 0.8385, 0.3866], ["C", "2a", 0.188, 0.3285, 0.5923], ["C", "2a", 0.2221, 0.9234, 0.0281], ["C", "2a", 0.2459, 0.2843, 0.1201], ["C", "2a", 0.2816, 0.5229, 0.7979], ["C", "2a", 0.297, 0.1357, 0.0459], ["C", "2a", 0.418, 0.4012, 0.7417], ["H", "2a", 0.0344, 0.6889, 0.0769], ["H", "2a", 0.0436, 0.6255, 0.6314], ["H", "2a", 0.0743, 0.3318, 0.2376], ["H", "2a", 0.1143, 0.2317, 0.7842], ["H", "2a", 0.1545, 0.8585, 0.4717], ["H", "2a", 0.1639, 0.3592, 0.5084], ["H", "2a", 0.1892, 0.1452, 0.6067], ["H", "2a", 0.2428, 0.5447, 0.3672], ["H", "2a", 0.2298, 0.9305, 0.3511], ["H", "2a", 0.2657, 0.8131, 0.969], ["H", "2a", 0.2787, 0.7048, 0.7778], ["H", "2a", 0.3089, 0.449, 0.1322], ["H", "2a", 0.3209, 0.5081, 0.8816], ["H", "2a", 0.3903, 0.5755, 0.6016], ["H", "2a", 0.4276, 0.2213, 0.7632], ["H", "2a", 0.4519, 0.3063, 0.5898], ["H", "2a", 0.4532, 0.9802, 0.2429], ["O", "2a", 0.1229, 0.6047, 0.3579], ["N", "2a", 0.3692, 0.4099, 0.6264], ["Cl", "2a", 0.4943, 0.4048, 0.3958], ["F", "2a", 0.4261, 0.1993, 0.988]], "relaxed_in": "r²SCAN+rVV10", "starting_structure": "a measured one from the Crystallography Open Database"}, "ground_state": {"method": "r²SCAN+rVV10", "program": "dft", "energy_above_hull_meV_per_atom": 151, "magnetic_order": "none"}, "notes_on_the_results": {"notes": ["Every transition is moved up by 0.84 eV, which makes the least direct gap 5.21 eV, as in HSE06. That is also its band gap, to within 0.02 eV.", "The transition across r²SCAN+rVV10's least direct gap, at the zone-boundary point k = (0, 0, 0.5), is weak: its Kane energy 2|p|²/m is 0.93 eV, as a mean over polarisations. The first transition at that point whose mean Kane energy is 1 eV or more lies 0.91 eV higher. But absorption is strong just above that gap, so the transition across the least direct gap doesn't describe the edge.", "Some polarisation reaches 1 per μm at 5.21 eV, and at 5.45 eV all of them do, a spread of 0.24 eV. The first polarisation lies along b and the last at 25° from a, 90° apart.", "Up to 12 eV, the mean ε₂, smoothed by 0.1 eV, has peaks of 4.3 at 6.1 eV and 0.80 at 7.6 eV.", "The remaining notes are on the crystal's structure and ground state.", "Its volume ends 6% smaller than in the measured structure from which it began. The calculation leaves out thermal and zero-point expansion."]}, "run_times": {"this_property": ["HSE06 single point with band energies (66 atoms, 12 k-points, bands at 7 k-points): 53 s on 16 vCPUs (AMD EPYC).", "r²SCAN+rVV10 single point with independent-particle optics (66 atoms, 32 k-points, 16-point k-mesh for the optics, 238 bands, k·p interpolation between the k-points): 41 s on 16 vCPUs (AMD EPYC).", "r²SCAN+rVV10 single point with independent-particle optics (66 atoms, 32 k-points, 1 k-point for the optics, 96 empty bands): 35 s on 16 vCPUs (AMD EPYC).", "Together these used 34 vCPU-minutes."]}}